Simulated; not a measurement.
{"formula": "Al8SbAs7", "space_group": "F-43m", "property": "a dopant's or impurity's charge states, levels and formation energy", "of": {"defect": "Sn on As's site", "site": ["As", "24g", 0.5005, 0.25, 0.25]}, "series": ["Guests on As's site in Al8SbAs7 (F-43m)", "Sn on As's site in different crystals"], "results": {"r²SCAN": {"method": {"name": "r²SCAN supercell at one k-point, searched from several starting structures in PBEsol, corrected for its size, and set against HSE06's band edges, with the energies of the states that are stable or nearly so from a larger supercell of 128 atoms at four k-points", "program": "VASP 6.6.1 for the supercells and the alignment of the band edges, and our DFT code for the host's permittivities, gap in HSE06 and competing phases, with our own scripts for the search, the relaxations and the size correction", "known_error": "As it's run here, 23 levels of single acceptors were 0.20 eV from measured ones on average, or 48% of their mean depth, and mostly too deep. It gave no value for 1 more, which may be the harder ones. The tests of the method as it's run here weren't blind: the calculation, and our rules for which values count, were refined after results on those cases had been seen, though nothing was fitted to them. With earlier builds and no larger supercell, a blind test missed our pass mark on 15 acceptors, whose depths were 0.20 eV from measured ones on average (75% of the mean depth), and mostly too large. Formation energies were checked only for 8 interstitial 3d metals in Si, and were 0.43 eV (16%) from measured ones on average, and mostly too low.", "formation_energies": "They are VASP's, all raised by 0.01 eV, which is our DFT code's difference from it on single points at a charge of 0, each with its own elements. That is because VASP's PAW files here are lighter."}, "values": {"host_band_gap_in_HSE06_eV": 1.65, "stable_charges": [0, -1], "further_charges_may_be_stable": true, "transition_levels": [{"charges": "0/-1", "above_valence_band_eV": 0.85, "below_conduction_band_eV": 0.8}], "formation_energy_with_fermi_level_at_valence_band_top_eV": {"0": 1.3, "-1": 2.15}, "formation_energy_with_fermi_level_in_mid_gap_eV": 1.3, "growth_for_these_energies": {"favours_the_defect": "most", "chemical_potentials_from_elements_at_0_K_eV": {"Sn": 0.0, "As": -1.25}, "in_equilibrium_with": ["the phases into which the crystal would decompose, in its place", "elemental Al", "elemental Sn", "solid AlAs from the Materials Project"]}, "unpaired_electrons": {"0": 1, "-1": 0}}, "bader_charges": {"method": "Bader's partition of r²SCAN's density in our DFT code, on VASP's structures and spins, in units of e. They are usually much smaller than formal charges.", "by_the_cell's_charge": {"+1": {"guest": -1.45, "atom_that_it_replaces": -2.09, "nearest_neighbours": [{"element": "Al", "count": 4, "mean_charge": 1.94, "in_the_perfect_crystal": 2.08}]}, "0": {"guest": -1.73, "atom_that_it_replaces": -2.09, "nearest_neighbours": [{"element": "Al", "count": 4, "mean_charge": 1.95, "in_the_perfect_crystal": 2.08}]}, "−1": {"guest": -2.1, "atom_that_it_replaces": -2.09, "nearest_neighbours": [{"element": "Al", "count": 4, "mean_charge": 1.96, "in_the_perfect_crystal": 2.08}]}}}, "second_code": {"method": "Our DFT code repeated the stable states in r²SCAN as single points on VASP's structures and spins, with its own PAW files and its own energies of the elements. It then searched each for a lower electronic state, with the spin free and the atoms held. The structures, the band edges, any change in a larger supercell and any hydrogen-like estimate are taken from the first calculation, so those aren't checked.", "levels_above_valence_band": {"(0/−1)": {"VASP_eV": 0.85, "dft_eV": 0.86, "difference_as_percent_of_the_gap": 0.4}}, "formation_energy_from_the_elements_in_mid_gap": {"VASP_eV": 2.54, "dft_eV": 2.54, "difference_as_percent": 0.2}, "search_by_charge": {"+1": "It found no state more than 0.05 eV lower.", "0": "It found no state more than 0.05 eV lower.", "−1": "It found no state more than 0.05 eV lower."}}, "g0w0": {"method": "Our DFT code ran G₀W₀ from r²SCAN, without spin–orbit coupling, on the host's own cell, with a k-mesh of 2×2×2, and on the defect's closed shells, with the supercell's 64 sites and one k-point. A closed shell's quasiparticle gives the level with the atoms held, and our own code corrects that for the cell's size, taking its charge as a point. VASP's energy of the relaxation that follows is added where an electron leaves, and subtracted where one arrives. A level that takes several electrons at once is the mean of its steps. These levels weren't converged in the cell's size or checked against measurements, and a d or f level can depend strongly on the functional from which G₀W₀ starts.", "host's_gap_eV": 1.96, "levels": {"(0/−1)": {"r²SCAN's_level_as_percent_of_HSE06's_gap": 52, "G₀W₀'s_level_above_its_valence_band_eV": 0.87, "as_percent_of_its_gap": 45, "steps": [{"from_charge": -1, "to_charge": 0, "G₀W₀'s_level_with_the_atoms_held_eV": 0.55, "r²SCAN's_relaxation_energy_eV": 0.18, "change_in_a_larger_supercell_eV": 0.15}]}}}}, "HSE06": {"method": {"name": "HSE06 supercell at one k-point, with the atoms relaxed from where r²SCAN left them after a search in PBEsol, and corrected for its size, with r²SCAN's changes of energy in a larger supercell of 128 atoms at four k-points", "program": "Our DFT code, after the semilocal runs in VASP 6.6.1, with our own scripts for the search, the relaxations and the size correction", "known_error": "As it's run here, 22 levels of single acceptors were 0.12 eV from measured ones on average, or 29% of their mean depth. It gave no value for 2 more, which may be the harder ones. The tests of the method as it's run here weren't blind: the calculation, and our rules for which values count, were refined after results on those cases had been seen, though nothing was fitted to them."}, "values": {"host_band_gap_eV": 1.66, "stable_charges": [1, 0, -1], "transition_levels": [{"charges": "+1/0", "above_valence_band_eV": 0.28, "below_conduction_band_eV": 1.38}, {"charges": "0/-1", "above_valence_band_eV": 0.76, "below_conduction_band_eV": 0.91}], "capture_of_a_carrier": {"check_of_the_relaxation_energy": {"method": "r²SCAN in VASP, on its own structures, corrected for each cell's size", "in_the_first_supercell_at_one_k_point_eV": 0.22, "in_128_atoms_with_four_k_points_eV": 0.26}, "charge_before": 0, "captures": "electron", "zero_phonon_line_eV": 0.91, "relaxation_energy_eV": 0.29, "mean_phonon_energy_meV": 36, "huang_rhys_factor": 8.1, "classical_barrier_to_nonradiative_capture_eV": 0.33, "emission_peak_if_radiative_eV": 0.62, "emission_width_at_300_K_eV": 0.31}}}, "DD-RSH-CAM": {"method": {"name": "DD-RSH-CAM supercell at one k-point, with the atoms relaxed from where r²SCAN left them after a search in PBEsol, and corrected for its size, with r²SCAN's changes of energy in a larger supercell of 128 atoms at four k-points", "program": "Our DFT code, after the semilocal runs in VASP 6.6.1, with our own scripts for the search, the relaxations and the size correction", "known_error": "As it's run here, 20 levels of single acceptors were 0.53 eV from measured ones on average, or 122% of their mean depth, and mostly too deep. We count that as a miss. It gave no value for 4 more, which may be the harder ones. The tests of the method as it's run here weren't blind: the calculation, and our rules for which values count, were refined after results on those cases had been seen, though nothing was fitted to them."}, "values": {"host_band_gap_eV": 1.78, "stable_charges": [1, 0, -1], "transition_levels": [{"charges": "+1/0", "above_valence_band_eV": 0.38, "below_conduction_band_eV": 1.41}, {"charges": "0/-1", "above_valence_band_eV": 0.84, "below_conduction_band_eV": 0.94}]}}}, "formation_energy_from_the_elements_in_mid_gap": {"about": "The guest comes from its element at 0 K, and any atom that it replaces returns to its own, so no compound limits their chemical potentials. The Fermi level is in the middle of HSE06's gap, and each method has its own lowest charge there. The elements have r²SCAN's structures and magnetic orders in each method, but for weak moments and moves worth under 0.05 eV, and any change that r²SCAN found in a larger supercell is added in each. Unless it's noted otherwise, the r²SCAN and rev-vdW-DF2 values are VASP's, shifted by our DFT code's difference from it on single points in r²SCAN. The HSE06 value comes from the same code and supercells as its levels, with no dispersion forces. The rev-vdW-DF2 value comes from single points in VASP on r²SCAN's structures and spins, at each charge within 0.5 eV of the lowest in r²SCAN. HSE06's and rev-vdW-DF2's formation energies haven't been checked against measurements. The charge in mid-gap is 0 in r²SCAN, −1 in HSE06, 0 in rev-vdW-DF2.", "r²SCAN": {"program": "VASP, shifted towards our DFT code", "charge": 0, "energy_eV": 2.54}, "HSE06": {"program": "our DFT code", "charge": -1, "energy_eV": 2.5, "by_charge_with_fermi_level_at_valence_band_top_eV": {"+1": 2.3, "0": 2.58, "−1": 3.33}}, "rev-vdW-DF2": {"program": "VASP, shifted towards our DFT code", "charge": 0, "energy_eV": 2.32}, "agreement": {"on_the_sign": "they agree", "spread_eV": 0.22, "spread_as_percent_of_the_mean_size": 9}}, "explaining_quantities": {"about": "These are for the first supercell, and the charges that came out stable, except those whose energy is only an estimate. Each functional relaxes from the last one's structure, and stops once it's predicted to gain under 8 meV more (16 in r²SCAN, after its first step), so distances may be a few hundredths of an Å off its own minimum, or still the last one's. One k-point can split bonds that should be equal, by as much as 6% for a soft centre in a narrow gap, and so a splitting of that size doesn't show a real distortion. A guest's move off its site may be false too. Orbitals are Kohn–Sham ones at the supercell's one k-point, which misses the band edges, and count from that functional's own valence-band top with no correction for the cell's charge, so they aren't transition levels. The nearest atoms needn't all be bonded.", "host_band_edges_on_r²SCAN's_structure_with_the_mean_potentials_aligned": {"r²SCAN": {"valence_band_top_eV": 0.0, "conduction_band_bottom_eV": 1.37}, "HSE06": {"valence_band_top_eV": -0.25, "conduction_band_bottom_eV": 1.4}}, "host_static_permittivity_in_r²SCAN_principal_values": [10.5, 10.5, 10.5], "r²SCAN": {"moments_and_shares": "within VASP's atomic spheres", "nearest_atoms_of_the_replaced_atom_Å": {"Al": [2.46, 2.46, 2.48, 2.48]}, "by_charge": {"+1": {"is_settled": false, "no_atom_moved_in_this_functional": true, "nearest_atoms_Å": {"Al": [2.61, 2.61, 2.62, 2.84]}, "guest_off_its_site_Å": 0.18, "largest_move_of_a_host_atom_Å": 0.29, "the_cell's_moment_μB": 0, "highest_filled_orbital": {"eV": -0.06, "percent_on_the_guest": 18}, "lowest_empty_orbital": {"eV": 0.29, "percent_on_the_guest": 32}}, "0": {"no_atom_moved_in_this_functional": true, "nearest_atoms_Å": {"Al": [2.59, 2.6, 2.6, 2.69]}, "guest_off_its_site_Å": 0.1, "largest_move_of_a_host_atom_Å": 0.18, "the_cell's_moment_μB": 1, "moment_on_the_guest_μB": 0.2, "highest_filled_orbital": {"eV": 0.01, "percent_on_the_guest": 23}, "lowest_empty_orbital": {"eV": 0.49, "percent_on_the_guest": 38}}, "-1": {"no_atom_moved_in_this_functional": true, "nearest_atoms_Å": {"Al": [2.56, 2.57, 2.58, 2.58]}, "guest_off_its_site_Å": 0.02, "largest_move_of_a_host_atom_Å": 0.11, "the_cell's_moment_μB": 0, "highest_filled_orbital": {"eV": 0.25, "percent_on_the_guest": 34}, "lowest_empty_orbital": {"eV": 1.85, "percent_on_the_guest": 1}}}}, "HSE06": {"moments_and_shares": "Hirshfeld's and Voronoi's, in our DFT code", "nearest_atoms_of_the_replaced_atom_Å": {"Al": [2.46, 2.46, 2.49, 2.49]}, "by_charge": {"+1": {"nearest_atoms_Å": {"Al": [2.61, 2.61, 2.66, 2.93]}, "guest_off_its_site_Å": 0.23, "largest_move_of_a_host_atom_Å": 0.33, "the_cell's_moment_μB": 0, "highest_filled_orbital": {"eV": -0.09, "percent_on_the_guest": 12}, "lowest_empty_orbital": {"eV": 0.67, "percent_on_the_guest": 25}}, "0": {"nearest_atoms_Å": {"Al": [2.6, 2.6, 2.62, 2.73]}, "guest_off_its_site_Å": 0.11, "largest_move_of_a_host_atom_Å": 0.2, "the_cell's_moment_μB": 1, "moment_on_the_guest_μB": 0.32, "highest_filled_orbital": {"eV": 0.03, "percent_on_the_guest": 15}, "lowest_empty_orbital": {"eV": 0.84, "percent_on_the_guest": 27}}, "-1": {"nearest_atoms_Å": {"Al": [2.55, 2.56, 2.57, 2.57]}, "guest_off_its_site_Å": 0.02, "largest_move_of_a_host_atom_Å": 0.1, "the_cell's_moment_μB": 0, "highest_filled_orbital": {"eV": 0.21, "percent_on_the_guest": 21}, "lowest_empty_orbital": {"eV": 2.15, "percent_on_the_guest": 1}}}}, "DD-RSH-CAM": {"moments_and_shares": "Hirshfeld's and Voronoi's, in our DFT code", "nearest_atoms_of_the_replaced_atom_Å": {"Al": [2.46, 2.46, 2.49, 2.49]}, "by_charge": {"+1": {"nearest_atoms_Å": {"Al": [2.62, 2.62, 2.66, 2.92]}, "guest_off_its_site_Å": 0.22, "largest_move_of_a_host_atom_Å": 0.33, "the_cell's_moment_μB": 0, "highest_filled_orbital": {"eV": -0.08, "percent_on_the_guest": 12}, "lowest_empty_orbital": {"eV": 0.83, "percent_on_the_guest": 24}}, "0": {"nearest_atoms_Å": {"Al": [2.6, 2.6, 2.62, 2.73]}, "guest_off_its_site_Å": 0.11, "largest_move_of_a_host_atom_Å": 0.2, "the_cell's_moment_μB": 1, "moment_on_the_guest_μB": 0.32, "highest_filled_orbital": {"eV": 0.03, "percent_on_the_guest": 16}, "lowest_empty_orbital": {"eV": 0.99, "percent_on_the_guest": 26}}, "-1": {"nearest_atoms_Å": {"Al": [2.56, 2.56, 2.57, 2.58]}, "guest_off_its_site_Å": 0.02, "largest_move_of_a_host_atom_Å": 0.11, "the_cell's_moment_μB": 0, "highest_filled_orbital": {"eV": 0.23, "percent_on_the_guest": 21}, "lowest_empty_orbital": {"eV": 2.26, "percent_on_the_guest": 1}}}}}, "structure": {"host": {"relaxed_in": "r²SCAN", "relaxed_by": "our DFT code", "cell": {"a": 11.485}, "sites": [["Al", "16e", 0.13, 0.13, 0.13], ["Al", "16e", 0.6246, 0.6246, 0.6246], ["Sb", "4a", 0, 0, 0], ["As", "4b", 0.5, 0.5, 0.5], ["As", "24g", 0.5005, 0.25, 0.25]], "starting_structure": "an ordered model of a disordered alloy, made by putting other elements into a structure from the Materials Project or the Crystallography Open Database and relaxing it with the learned potential PET-OMat"}, "defect_in_r²SCAN": {"supercell_vectors_Å": [[0.0, 11.485, 0.0], [-11.485, 0.0, 0.0], [0.0, 0.0, 11.485]], "the_16_nearest_atoms_from_the_guest_by_charge_Å": {"+1, not settled": [["Al", 1.36, -1.48, -1.66], ["Al", 1.37, 1.66, 1.48], ["Al", -1.92, -1.26, 1.26], ["Al", -1.95, 1.46, -1.46], ["Sb", -0.17, -2.69, 2.69], ["As", 2.75, 0.09, 2.84], ["Sb", -0.18, 2.79, -2.79], ["As", 2.75, -2.84, -0.09], ["As", 2.77, 2.97, -0.05], ["As", 2.77, 0.05, -2.98], ["As", -0.17, 2.98, 2.87], ["As", -0.17, -2.87, -2.98], ["As", -3.12, 0.07, 2.89], ["As", -3.12, -2.9, -0.07], ["As", -3.11, 2.94, 0.05], ["As", -3.11, -0.06, -2.94]], "0": [["Al", -1.76, -1.35, 1.35], ["Al", 1.42, -1.49, -1.59], ["Al", 1.41, 1.6, 1.48], ["Al", -1.76, 1.44, -1.43], ["Sb", -0.11, -2.8, 2.8], ["As", 2.81, 0.05, 2.86], ["As", 2.81, -2.86, -0.05], ["Sb", -0.1, 2.85, -2.85], ["As", 2.83, 0.02, -2.94], ["As", 2.83, 2.94, -0.02], ["As", -0.09, -2.89, -2.95], ["As", -0.09, 2.95, 2.89], ["As", -3.02, 0.04, 2.9], ["As", -3.02, -2.9, -0.04], ["As", -3.01, -0.02, -2.92], ["As", -3.01, 2.93, 0.03]], "-1": [["Al", -1.61, 1.41, -1.41], ["Al", -1.59, -1.42, 1.42], ["Al", 1.46, -1.51, -1.48], ["Al", 1.46, 1.49, 1.51], ["Sb", -0.05, 2.88, -2.87], ["As", 2.88, -0.02, -2.88], ["As", 2.88, 2.88, 0.02], ["Sb", -0.04, -2.89, 2.89], ["As", 2.89, -2.91, 0.0], ["As", 2.89, 0.0, 2.91], ["As", -0.01, -2.92, -2.9], ["As", -0.02, 2.9, 2.92], ["As", -2.92, -2.92, 0.01], ["As", -2.93, -0.01, -2.91], ["As", -2.92, -0.01, 2.92], ["As", -2.93, 2.91, 0.01]]}}}, "notes": {"on all the methods": ["Charges from +3 to −1 were calculated, in a supercell of 64 atoms whose images lie 11.5 Å apart. There, at one mean-value k-point, away from Γ, VASP relaxed 51 defect structures with PBEsol, and then, with r²SCAN, the best at each charge that the defect held. A relaxation stops, often at its first step in the second functional, once it is predicted to gain under 4 meV more in the first or 8 meV in the second (16 after its first step), and that gain is counted. One that runs out of steps may have up to 50 meV left. The size correction (after Kumagai and Oba) uses a static permittivity of 10.5. Of the structures in PBEsol, 12 began from random distortions on the reported site, at charges of +1, 0 and −1. Where PBEsol left other forms near the best there, the lowest few were relaxed in r²SCAN too. That stage found no clearly lower state that is counted. Each of two sites of As had its own search through the charges. The numbers here are for the site As2, on which the defect costs least in r²SCAN, to within 0.05 eV, at a charge of 0.", "The levels on the other site are only for information, and are from r²SCAN's energies in the first supercell, counted from HSE06's valence-band top. On As1 it costs 0.11 eV less in mid-gap, and has (+1/0) at 0.19 eV; (0/−1) at 0.54 eV.", "Only the nearest neighbours are listed, so longer bonds may be left out.", "An element's sites are numbered in the order in which the structure lists them.", "Every value leaves out spin–orbit coupling, which in r²SCAN narrows the host's gap by 0.13 eV (9%).", "The host was relaxed with its symmetry kept. On a coarser k-mesh that both codes took, VASP's gap with the supercell's PAW files differs from our DFT code's in HSE06 by +0.020 eV (+1.2%), and in DD-RSH-CAM by +0.085 eV (+4.8%). The conduction-band bottom is set by our DFT code's gap, so depths below it from VASP's cells would change by as much against VASP's own.", "DD-RSH-CAM's share of exact exchange comes from the electronic permittivity in r²SCAN, and wasn't made self-consistent. Fitted to the screening in the random-phase approximation on r²SCAN's bands, its inverse range is 1.18 Å⁻¹.", "The search can still miss a lower structure. In 91 settled defects of a random sample, twelve further random starting structures at each charge that they held lowered the least energy at some Fermi level by over 0.1 eV in 11, in r²SCAN's first supercell. The median of those falls was 0.4 eV (17% of the gap), and the largest 1.9 eV. Counting unstable charges too, 27 of 424 states fell by over 0.1 eV. This record's values include no such further random structures.", "To scale any error here, 0.1 eV is 6% of this crystal's gap in HSE06. The tests and other runs of ours that the methods' notes cite mostly used earlier builds of the programs."], "on r²SCAN": ["Aligned by the mean electrostatic potential, HSE06's valence-band top lies 0.25 eV below r²SCAN's, and its conduction-band bottom 0.03 eV above r²SCAN's, whose gap is 1.37 eV with the supercell's settings. Unless it is said below, a deep level stays put while those edges move, so its depth changes by that edge's shift.", "With r²SCAN, VASP also relaxed the states that are stable or nearly so in a larger supercell, of 128 atoms whose images lie 16.2 Å apart, and corrected them likewise. That changed their energies by −0.21 eV at +1, −0.10 eV at 0 and +0.05 eV at −1. In that cell they and the perfect crystal were last relaxed with four k-points in place of one, which by itself changed their energies by up to 0.02 eV. The results include those changes, while the structures and the relaxation that follows a capture are the first cell's. Any other charge takes the change of the nearest one that was repeated. Counting from the valence-band top, the first cell alone gave (+1/0) at 0.24 eV; (0/−1) at 0.70 eV. Not all of that is settled. A still larger cell might move (+1/0) and (0/−1) by up to as much again, either way.", "It isn't clear whether one of its orbitals shifts with a band edge from r²SCAN to HSE06, which leaves its donor level (between 1.30 and 1.65 eV below the conduction-band bottom) unsettled.", "At a charge of −1, it has 4 Al at 2.57 Å, where As had 4 Al at 2.46 to 2.49 Å. At a charge of 0, with one unpaired electron and 38% of the atoms' spin on one Sn, it has 4 Al at 2.59 to 2.69 Å, where As had 4 Al at 2.46 to 2.49 Å. At a charge of +1, it has 4 Al at 2.61 to 2.84 Å, where As had 4 Al at 2.46 to 2.49 Å.", "These energies put the crystal 20 meV per atom above its competing phases of other formulas, which is within the functional's error, so it is taken as level with them, which narrows the chemical potentials' range or fixes them.", "At a charge of −1 the defect can capture a hole from the valence-band top, which frees 0.85 eV. The atoms then move, by 2.3 amu^½ Å in mass-weighted distance, and give 0.18 eV to phonons, so the emission peaks at 0.68 eV. Of that relaxation, 0.03 eV is the correction for the cell's size, mostly for the ions' polarisation beyond it. The motion and its forces are only those within the cell. The two states' parabolas cross 0.65 eV up, which is the classical barrier to capture without light. Any error in HSE06's gap passes into these energies. With the atoms held, the captured hole's level lies near its band as the supercell's own run has that, which needn't be at the edge from which these energies count. So it may be mixed with that band's states, which would weaken the forces, and the phonons' energy, the Huang–Rhys factor and any emission's width aren't settled. In our tests of an earlier version of this method in GaN, emission peaks were 0.15 to 0.9 eV too low, or 4 to 26% of its gap.", "The spin isn't settled, since in the first supercell, with two unpaired electrons the charge of +1 lies only about 0.03 eV higher than with none.", "The energy at a charge of +1 turns on whether one of its orbitals shifts with a band edge from r²SCAN to HSE06, so neither that nor its levels are settled. Whether a charge more positive than 0 is stable isn't known, since that turns on an energy that this method can't give.", "These numbers aren't settled, and are only for information. With the Fermi level at the valence-band top, the formation energy came out at 1.84 eV at a charge of +3, 1.51 eV at +2 and 0.95 eV at +1. Counted from the valence-band top, the runs put the level (+1/0) at 0.35 eV.", "The chemical potentials rest on energies at 0 K in r²SCAN, by our DFT code, of the elements, the host and any competing phases, each relaxed within its symmetry and searched for lower magnetic states in small cells. Those phases were picked from lists of known and predicted crystals by earlier calculations and learned potentials' estimates, so one may have been missed. Unmeasured cells that seem to be only the host with a little of the guest weren't counted."], "on HSE06": ["Our DFT code then relaxed the perfect cell and six of the defect's structures in HSE06, on the same lattice. The perfect cell's atoms moved by up to 0.01 Å, which gained 0.00 eV, and the defect's structures were given the same moves beforehand. The valence-band top and the gap of 1.66 eV are HSE06's by our DFT code for the crystal's own cell, whose atoms were relaxed likewise, but on a k-mesh and with its symmetry kept. That widened the gap by 0.01 eV.", "At each structure's end our DFT code searched for a lower electronic state, with the net spin free. The atoms were held in that search, so it can miss a state that is lower only once they have moved. For the states that count it found none more than 0.03 eV lower.", "With r²SCAN, VASP also relaxed the states that are stable or nearly so in a larger supercell, of 128 atoms whose images lie 16.2 Å apart, and corrected them likewise. That changed their energies by −0.21 eV at +1, −0.10 eV at 0 and +0.05 eV at −1. In that cell they and the perfect crystal were last relaxed with four k-points in place of one, which by itself changed their energies by up to 0.02 eV. HSE06 wasn't run in that cell, and its energies at those charges are given the same changes. A still larger cell might move a level by up to as much again, either way. Any other charge takes the change of the nearest one that was repeated.", "As the Fermi level rises through the gap, the defect's charge goes from +1 to 0, then −1. (+1/0) lies 0.28 eV above the valence-band top and 1.38 eV below the conduction-band bottom. (0/−1) lies 0.76 eV above the valence-band top and 0.91 eV below the conduction-band bottom.", "Counting from the valence-band top, the study from r²SCAN's energies, in HSE06's gap of 1.65 eV on r²SCAN's structure, has (+1/0) at 0.35 eV; (0/−1) at 0.85 eV. Not all of that study's levels are settled.", "At a charge of −1, it has 4 Al at 2.56 Å, where As had 4 Al at 2.46 to 2.49 Å. At a charge of 0, with one unpaired electron and 48% of the atoms' spin on one Sn and one Al, it has 4 Al at 2.60 to 2.73 Å, where As had 4 Al at 2.46 to 2.49 Å. At a charge of +1, it has 4 Al at 2.61 to 2.93 Å, where As had 4 Al at 2.46 to 2.49 Å.", "The defect's own relaxation in HSE06 gained 0.05 eV at +3, 0.04 eV at +2, 0.03 eV at +1, 0.01 eV at 0 and 0.00 eV at −1.", "At a charge of 0 the defect can capture an electron from the conduction-band bottom, which frees 0.91 eV. The atoms then move, by 2.5 amu^½ Å in mass-weighted distance, and give 0.29 eV to phonons, so the emission peaks at 0.62 eV. Of that relaxation, 0.03 eV is the correction for the cell's size, mostly for the ions' polarisation beyond it. The motion and its forces are only those within the cell. By the forces that set off that motion, the phonons' mean energy is 36 meV, and so the Huang–Rhys factor is 8.1. That makes the band 0.24 eV wide at half its height in the cold, and 0.31 eV at 300 K. The two states' parabolas cross 0.33 eV up, which is the classical barrier to capture without light. Any error in HSE06's gap passes into these energies. Stiff modes rule the phonons' mean energy, so the Huang–Rhys factor is a lower bound. This hybrid's light, as it's calculated here, wasn't checked against measurement."], "on DD-RSH-CAM": ["Our DFT code then relaxed the perfect cell and six of the defect's structures in DD-RSH-CAM, on the same lattice. The perfect cell's atoms moved by up to 0.01 Å, which gained 0.00 eV, and the defect's structures were given the same moves beforehand. The valence-band top and the gap of 1.78 eV are DD-RSH-CAM's by our DFT code for the crystal's own cell, whose atoms were relaxed likewise, but on a k-mesh and with its symmetry kept. That hardly changed the gap. DD-RSH-CAM's share of exact exchange falls from 100% at short range to 12% at long range, which is the inverse of the crystal's electronic permittivity, and is half way between at 0.4 Å.", "At each structure's end our DFT code searched for a lower electronic state, with the net spin free. The atoms were held in that search, so it can miss a state that is lower only once they have moved. For the states that count it found none more than 0.03 eV lower.", "With r²SCAN, VASP also relaxed the states that are stable or nearly so in a larger supercell, of 128 atoms whose images lie 16.2 Å apart, and corrected them likewise. That changed their energies by −0.21 eV at +1, −0.10 eV at 0 and +0.05 eV at −1. In that cell they and the perfect crystal were last relaxed with four k-points in place of one, which by itself changed their energies by up to 0.02 eV. DD-RSH-CAM wasn't run in that cell, and its energies at those charges are given the same changes. A still larger cell might move a level by up to as much again, either way. Any other charge takes the change of the nearest one that was repeated.", "As the Fermi level rises through the gap, the defect's charge goes from +1 to 0, then −1. (+1/0) lies 0.38 eV above the valence-band top and 1.41 eV below the conduction-band bottom. (0/−1) lies 0.84 eV above the valence-band top and 0.94 eV below the conduction-band bottom.", "Counting from the valence-band top, the study from r²SCAN's energies, in HSE06's gap of 1.7 eV, has (+1/0) at 0.35 eV; (0/−1) at 0.85 eV. That puts (+1/0) 1.30 eV and (0/−1) 0.80 eV below HSE06's conduction-band bottom. Not all of that study's levels are settled.", "At a charge of −1, it has 4 Al at 2.57 Å, where As had 4 Al at 2.46 to 2.49 Å. At a charge of 0, with one unpaired electron and 47% of the atoms' spin on one Sn and one Al, it has 4 Al at 2.60 to 2.73 Å, where As had 4 Al at 2.46 to 2.49 Å. At a charge of +1, it has 4 Al at 2.62 to 2.92 Å, where As had 4 Al at 2.46 to 2.49 Å.", "The defect's own relaxation in DD-RSH-CAM gained 0.04 eV at +3, 0.04 eV at +2, 0.03 eV at +1, 0.01 eV at 0 and 0.00 eV at −1.", "At a charge of 0 the defect can capture an electron from the conduction-band bottom, which frees 0.94 eV. The atoms then move, by 2.5 amu^½ Å in mass-weighted distance, and give 0.28 eV to phonons, so the emission peaks at 0.66 eV. Of that relaxation, 0.03 eV is the correction for the cell's size, mostly for the ions' polarisation beyond it. The motion and its forces are only those within the cell. By the forces that set off that motion, the phonons' mean energy is 36 meV, and so the Huang–Rhys factor is 7.9. That makes the band 0.24 eV wide at half its height in the cold, and 0.30 eV at 300 K. The two states' parabolas cross 0.39 eV up, which is the classical barrier to capture without light. Any error in DD-RSH-CAM's gap passes into these energies. Stiff modes rule the phonons' mean energy, so the Huang–Rhys factor is a lower bound. This hybrid's light, as it's calculated here, wasn't checked against measurement."]}, "run_times": ["HSE06 single point, with a search for lower states, in our DFT code, 2 runs (64 atoms): 121 to 178 s each on 8 vCPUs (AMD EPYC, Intel Xeon).", "HSE06 relaxation, with a search for lower states, in our DFT code, 7 runs (64 atoms): 130 to 485 s each on 8 vCPUs (AMD EPYC, Intel Xeon).", "HSE06 band edges of the host in our DFT code (16 atoms): 17 s on 16 vCPUs (AMD EPYC).", "HSE06 relaxation of the host's own cell in our DFT code (16 atoms): 30 s on 8 vCPUs (AMD EPYC).", "HSE06 band edges of the host in our DFT code (16 atoms): 30 s on 8 vCPUs (AMD EPYC).", "DD-RSH-CAM single point, with a search for lower states, in our DFT code, 2 runs (64 atoms): 98 to 166 s each on 8 vCPUs (AMD EPYC).", "DD-RSH-CAM relaxation, with a search for lower states, in our DFT code, 7 runs (64 atoms): 114 to 2,837 s each on 8 vCPUs (AMD EPYC, Intel Xeon).", "DD-RSH-CAM band edges of the host in our DFT code (16 atoms): 21 s on 16 vCPUs (AMD EPYC).", "DD-RSH-CAM relaxation of the host's own cell in our DFT code (16 atoms): 45 s on 8 vCPUs (AMD EPYC).", "HSE06 single point of a reference in our DFT code, 2 runs (2 atoms): 12 to 28 s each on 8 vCPUs (AMD EPYC).", "r²SCAN single point, with a search for lower states, in our DFT code, 4 runs (64 atoms): 60 to 71 s each on 8 vCPUs (AMD EPYC, Intel Xeon).", "r²SCAN single point of a reference in our DFT code, 2 runs (2 atoms): 3 to 5 s each on 8 vCPUs (AMD EPYC).", "G₀W₀ of the host in our DFT code (16 atoms): 87 s on 16 vCPUs (Intel Xeon).", "G₀W₀ of a doped supercell in our DFT code (64 atoms): 112 s on 16 vCPUs (AMD EPYC)."]}